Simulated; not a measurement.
{"material": "Bi(0001) on TiO₂-ended BaTiO₃(001) (cubic perovskite structure)", "family": "metal films on oxides and halides", "design": {"metal": "Bi(0001)", "substrate": "BaTiO3(001):TiO2"}, "interface": "Bi(0001) on TiO₂-ended BaTiO₃(001) (cubic perovskite structure)", "metal_structure": "α-arsenic", "model": "A clean film on a clean face, at 0 K. It is strained to a common cell with at least six of its atoms to a layer, and never to a smaller one or a multiple of that, even where the two lattices match, so it usually meets the face at many different sites. The work of adhesion is the work to part them, or twice the metal's surface energy if that is less. The contact angle follows from it by the Young–Dupré equation.", "method": "r²SCAN+rVV10 with PAW at 450 eV, in the DFT code. The learned potential PET-MAD searched for the face's reconstruction and the film's placing, and DFT relaxed the lowest that it found, with the ceramic's lower half held and the film's outer layers rigid. There is no dipole correction. Each material's crystal and surface energy, and an insulator's band edges, were calculated once beforehand, and aren't among this design's timed runs.", "check_against_measurements": {"summary": "The work of adhesion was compared with published wetting, mostly read at second hand (Harding 1970, Ogino 1973, Li 1992, Gladkikh 2015, and others). Nearly all is of liquid drops, whose works were divided by 0.78, the median ratio of the liquids' measured tensions to the calculated surface energies. On 46 pairs, changes were 0.73 J/m² off, against 0.84 for predicting none, but changes of substrate alone were no better than predicting none, and Fe, Co and Ni on silica came out about 1 J/m² too low. So the least change is supported only for a change of metal. A single contact angle, fitted to all pairs, does better, at 0.60. Pairs that reacted in the laboratory were left out, though some are allowed here, such as Ti on MgO. The angle was not scored, and the height and the barrier are unchecked. Three pairs that were found later, on Y₂O₃ and BaTiO₃, were missed by 0.4 to 0.6 J/m², and leave those figures nearly as they are. Only 16 of the listed crystals were compared, so the rest are unchecked, as are films of Sb, Bi and compounds.", "properties": {"work of adhesion": {"bar": "missed, with an error in a change of 0.73 J/m² where at most 0.45 was allowed, and 73% of signs right where 80% were needed", "least_change_taken_as_resolved": "0.8 J/m²"}}, "failed": {"a work of adhesion's change between two substrates": "an error in a change of 0.68 J/m², against a bar of 0.45 and 0.60 for predicting no change"}}, "warnings": ["A barrier below about 1 eV may be no barrier at all, since r²SCAN's Fermi level stops near its own conduction edge, which lies up to 0.8 eV below HSE06's.", "There is no Hubbard U, and no spin unless the metal is a magnet, so electrons that pass to the oxide's cations are poorly described.", "There is no spin–orbit coupling, which weakens the bonds of metallic bismuth, and lowers the conduction edge of a compound of lead or bismuth."], "work_of_adhesion_J_per_m2": 0.46, "work_to_part_J_per_m2": 0.46, "work_to_part_before_sides_relax_J_per_m2": 0.57, "work_to_part_by_PET_MAD_J_per_m2": 0.21, "given_back_as_sides_relax_J_per_m2": {"film": 0.02, "ceramic": 0.09}, "contact_angle_degrees": 61, "metal_surface_energy_J_per_m2": 0.31, "ceramic_surface_energy_mean_of_both_faces_J_per_m2": 1.28, "first_layer_above_highest_ceramic_atom_angstrom": 2.62, "first_layer_to_nearest_ceramic_atom": {"Bi–Ba": {"least_angstrom": 4.78, "mean_angstrom": 5.15, "film_atoms": 6, "film_atoms_near_the_least": 3, "near_means_within_angstrom": 0.35}, "Bi–O": {"least_angstrom": 2.39, "mean_angstrom": 3.03, "film_atoms": 6, "film_atoms_near_the_least": 1, "near_means_within_angstrom": 0.35}, "Bi–Ti": {"least_angstrom": 3.05, "mean_angstrom": 3.18, "film_atoms": 6, "film_atoms_near_the_least": 6, "near_means_within_angstrom": 0.35}}, "in_the_top_angstrom_of_a_cell_of_the_bare_face": "2 O and 1 Ti", "area_angstrom2": 111.0, "film_principal_strains": [0.0661, -0.0193], "angle_as_laid_between_film_shortest_in_plane_bond_and_face_shortest_repeat_degrees": 0.0, "k_mesh": [3, 2, 1], "electron_barrier_with_HSE06_edges_eV": 0.37, "ceramic_HSE06_gap_on_its_mesh_eV": 3.25, "barrier_range_over_the_middle_atoms_eV": 0.47, "barrier_definition": "The bulk's HSE06 conduction edge, lined up on the electrostatic potential at the slab's middle atoms, less the slab's r²SCAN+rVV10 Fermi level. The range is the span of those atoms' line-ups. That span is between single sites of a thin, relaxed slab, and isn't the mean's error. In 173 test designs the innermost atoms alone moved the mean by at most about 0.25 eV.", "bulk_HSE06_and_r2SCAN_edges_seconds_on_16_CPUs": 14, "crystals": ["Bi is indexed in R-3m, with a = 4.521 Å, c = 12.034 Å, as DFT relaxed it. It started from the Crystallography Open Database's entry 9009658, which PET-MAD relaxed first."], "structure_relaxed_by_PET_MAD": {"cell_angstrom": [[3.982, 7.965, 0.0], [-11.947, 3.982, 0.0], [0.0, 0.0, 33.605]], "elements": ["Ba", "Ba", "Ba", "Ba", "Ba", "Ba", "Ba", "O", "O", "O", "O", "O", "O", "O", "Ti", "Ti", "Ti", "Ti", "Ti", "Ti", "Ti", "O", "O", "O", "O", "O", "O", "O", "O", "O", "O", "O", "O", "O", "O", "Ba", "Ba", "Ba", "Ba", "Ba", "Ba", "Ba", "O", "O", "O", "O", "O", "O", "O", "Ti", "Ti", "Ti", "Ti", "Ti", "Ti", "Ti", "O", "O", "O", "O", "O", "O", "O", "O", "O", "O", "O", "O", "O", "O", "Ba", "Ba", "Ba", "Ba", "Ba", "Ba", "Ba", "O", "O", "O", "O", "O", "O", "O", "Ti", "Ti", "Ti", "Ti", "Ti", "Ti", "Ti", "O", "O", "O", "O", "O", "O", "O", "O", "O", "O", "O", "O", "O", "O", "Bi", "Bi", "Bi", "Bi", "Bi", "Bi", "Bi", "Bi", "Bi", "Bi", "Bi", "Bi", "Bi", "Bi", "Bi", "Bi", "Bi", "Bi", "Bi", "Bi", "Bi", "Bi", "Bi", "Bi", "Bi", "Bi", "Bi", "Bi", "Bi", "Bi", "Bi", "Bi", "Bi", "Bi", "Bi", "Bi"], "positions_angstrom": [[-7.959, 3.989, 5.522], [-7.959, 7.972, 5.522], [-3.976, 3.989, 5.522], [-3.976, 7.972, 5.522], [-11.941, 3.989, 5.522], [0.006, 3.989, 5.522], [0.006, 7.972, 5.522], [-5.978, 5.97, 5.5], [-5.978, 9.952, 5.5], [-1.995, 5.97, 5.5], [-1.995, 9.952, 5.5], [-9.96, 5.97, 5.5], [1.987, 5.97, 5.5], [-1.995, 1.987, 5.5], [-5.96, 5.988, 7.386], [-5.96, 9.97, 7.386], [-1.978, 5.988, 7.386], [-5.96, 2.006, 7.386], [-9.943, 5.988, 7.386], [2.004, 5.988, 7.386], [-1.978, 2.006, 7.386], [-7.972, 5.969, 7.413], [-7.972, 9.952, 7.413], [-3.99, 5.969, 7.413], [-3.99, 9.952, 7.413], [-0.008, 1.987, 7.413], [-0.008, 5.969, 7.413], [-3.99, 1.987, 7.413], [-5.978, 3.974, 7.413], [-5.978, 7.957, 7.413], [-1.995, 3.974, 7.413], [-1.995, 7.957, 7.413], [-9.96, 3.974, 7.413], [1.987, 3.974, 7.413], [1.987, 7.957, 7.413], [-7.965, 3.982, 9.457], [-7.965, 7.965, 9.457], [-3.982, 3.982, 9.457], [-3.982, 7.965, 9.457], [0.0, 0.0, 9.457], [-0.0, 3.982, 9.457], [-0.0, 7.965, 9.457], [-5.974, 5.974, 9.457], [-5.974, 9.956, 9.457], [-1.991, 5.974, 9.457], [-5.974, 1.991, 9.457], [-9.956, 5.974, 9.457], [1.991, 5.974, 9.457], [-1.991, 1.991, 9.457], [-5.911, 5.904, 11.4], [-5.916, 9.886, 11.399], [-1.923, 5.9, 11.408], [-5.914, 1.922, 11.399], [-9.906, 5.906, 11.391], [2.055, 5.906, 11.414], [-1.928, 1.929, 11.392], [-8.031, 6.005, 11.459], [-8.015, 9.994, 11.459], [-4.037, 6.002, 11.451], [-4.036, 9.986, 11.45], [-0.049, 2.03, 11.447], [-0.051, 6.0, 11.462], [-4.028, 2.025, 11.463], [-6.003, 4.038, 11.447], [-6.005, 8.021, 11.45], [-2.017, 4.038, 11.455], [-2.017, 8.022, 11.454], [-9.99, 4.044, 11.457], [1.963, 4.042, 11.464], [1.964, 8.034, 11.459], [-7.959, 3.969, 13.49], [-7.957, 7.934, 13.504], [-3.976, 3.976, 13.502], [-3.983, 7.928, 13.502], [-7.972, 11.95, 13.525], [0.024, 3.967, 13.55], [-0.007, 7.944, 13.512], [-6.006, 5.997, 13.462], [-5.991, 9.981, 13.469], [-2.014, 5.997, 13.478], [-5.995, 2.023, 13.465], [-10.02, 6.003, 13.501], [1.976, 6.026, 13.473], [-1.948, 2.045, 13.505], [-5.89, 5.872, 15.345], [-5.999, 9.87, 15.336], [-1.895, 5.894, 15.365], [-2.111, 9.878, 15.334], [-9.868, 5.856, 15.358], [2.074, 5.907, 15.363], [-2.156, 1.938, 15.358], [-8.034, 6.044, 15.491], [-7.973, 10.036, 15.459], [-4.076, 6.034, 15.469], [-3.976, 10.007, 15.444], [0.099, 2.102, 15.85], [-0.07, 6.043, 15.473], [-3.961, 2.056, 15.443], [-5.998, 4.067, 15.48], [-6.004, 8.085, 15.481], [-2.004, 4.082, 15.514], [-2.015, 8.082, 15.48], [-9.949, 4.054, 15.466], [2.0, 4.139, 15.486], [1.993, 8.108, 15.496], [-5.497, 10.26, 18.471], [-3.316, 14.231, 18.334], [-8.159, 14.255, 18.05], [-12.898, 14.266, 18.467], [-6.133, 18.252, 18.438], [-10.783, 18.32, 18.455], [-3.274, 11.657, 19.978], [-1.209, 15.626, 20.027], [-5.829, 15.494, 19.69], [-10.669, 15.693, 19.909], [-7.842, 11.677, 19.826], [-8.499, 19.591, 19.999], [-2.677, 8.869, 22.481], [-0.686, 12.852, 22.481], [-5.332, 12.852, 22.481], [-9.978, 12.852, 22.481], [-3.341, 16.834, 22.481], [-7.987, 16.834, 22.481], [-5.111, 10.197, 24.094], [-3.12, 14.179, 24.094], [-7.766, 14.179, 24.094], [-12.412, 14.179, 24.094], [-5.774, 18.161, 24.094], [-10.421, 18.161, 24.094], [-2.898, 11.524, 26.492], [-0.907, 15.506, 26.492], [-5.553, 15.506, 26.492], [-10.199, 15.506, 26.492], [-7.544, 11.524, 26.492], [-8.208, 19.489, 26.492], [-2.677, 8.869, 28.105], [-0.686, 12.852, 28.105], [-5.332, 12.852, 28.105], [-9.978, 12.852, 28.105], [-3.341, 16.834, 28.105], [-7.987, 16.834, 28.105]]}, "structure_relaxed_by_DFT": {"cell_angstrom": [[3.982, 7.965, 0.0], [-11.947, 3.982, 0.0], [0.0, 0.0, 33.605]], "elements": ["Ba", "Ba", "Ba", "Ba", "Ba", "Ba", "Ba", "O", "O", "O", "O", "O", "O", "O", "Ti", "Ti", "Ti", "Ti", "Ti", "Ti", "Ti", "O", "O", "O", "O", "O", "O", "O", "O", "O", "O", "O", "O", "O", "O", "Ba", "Ba", "Ba", "Ba", "Ba", "Ba", "Ba", "O", "O", "O", "O", "O", "O", "O", "Ti", "Ti", "Ti", "Ti", "Ti", "Ti", "Ti", "O", "O", "O", "O", "O", "O", "O", "O", "O", "O", "O", "O", "O", "O", "Ba", "Ba", "Ba", "Ba", "Ba", "Ba", "Ba", "O", "O", "O", "O", "O", "O", "O", "Ti", "Ti", "Ti", "Ti", "Ti", "Ti", "Ti", "O", "O", "O", "O", "O", "O", "O", "O", "O", "O", "O", "O", "O", "O", "Bi", "Bi", "Bi", "Bi", "Bi", "Bi", "Bi", "Bi", "Bi", "Bi", "Bi", "Bi", "Bi", "Bi", "Bi", "Bi", "Bi", "Bi", "Bi", "Bi", "Bi", "Bi", "Bi", "Bi", "Bi", "Bi", "Bi", "Bi", "Bi", "Bi", "Bi", "Bi", "Bi", "Bi", "Bi", "Bi"], "positions_angstrom": [[-7.959, 3.989, 5.522], [-7.959, 7.972, 5.522], [-3.976, 3.989, 5.522], [-3.976, 7.972, 5.522], [-11.941, 3.989, 5.522], [0.006, 3.989, 5.522], [0.006, 7.972, 5.522], [-5.978, 5.97, 5.5], [-5.978, 9.952, 5.5], [-1.995, 5.97, 5.5], [-1.995, 9.952, 5.5], [-9.96, 5.97, 5.5], [1.987, 5.97, 5.5], [-1.995, 1.987, 5.5], [-5.96, 5.988, 7.386], [-5.96, 9.97, 7.386], [-1.978, 5.988, 7.386], [-5.96, 2.006, 7.386], [-9.943, 5.988, 7.386], [2.004, 5.988, 7.386], [-1.978, 2.006, 7.386], [-7.972, 5.969, 7.413], [-7.972, 9.952, 7.413], [-3.99, 5.969, 7.413], [-3.99, 9.952, 7.413], [-0.008, 1.987, 7.413], [-0.008, 5.969, 7.413], [-3.99, 1.987, 7.413], [-5.978, 3.974, 7.413], [-5.978, 7.957, 7.413], [-1.995, 3.974, 7.413], [-1.995, 7.957, 7.413], [-9.96, 3.974, 7.413], [1.987, 3.974, 7.413], [1.987, 7.957, 7.413], [-7.965, 3.982, 9.457], [-7.965, 7.965, 9.457], [-3.982, 3.982, 9.457], [-3.982, 7.965, 9.457], [0.0, 0.0, 9.457], [0.0, 3.982, 9.457], [0.0, 7.965, 9.457], [-5.974, 5.974, 9.457], [-5.974, 9.956, 9.457], [-1.991, 5.974, 9.457], [-5.974, 1.991, 9.457], [-9.956, 5.974, 9.457], [1.991, 5.974, 9.457], [-1.991, 1.991, 9.457], [-5.909, 5.904, 11.401], [-5.912, 9.889, 11.399], [-1.925, 5.906, 11.405], [-5.91, 1.926, 11.401], [-9.9, 5.904, 11.388], [2.054, 5.908, 11.404], [-1.928, 1.928, 11.389], [-8.02, 5.996, 11.441], [-8.013, 9.985, 11.444], [-4.03, 5.997, 11.44], [-4.031, 9.98, 11.441], [-0.046, 2.019, 11.429], [-0.046, 5.997, 11.444], [-4.024, 2.018, 11.446], [-5.998, 4.028, 11.437], [-6.001, 8.012, 11.439], [-2.014, 4.03, 11.443], [-2.015, 8.014, 11.442], [-9.985, 4.03, 11.438], [1.966, 4.031, 11.444], [1.965, 8.02, 11.441], [-7.955, 3.963, 13.495], [-7.958, 7.928, 13.486], [-3.967, 3.969, 13.508], [-3.981, 7.933, 13.498], [-7.968, 11.942, 13.508], [0.019, 3.956, 13.518], [-0.004, 7.952, 13.503], [-6.0, 5.991, 13.443], [-5.988, 9.977, 13.448], [-2.005, 6.0, 13.456], [-5.978, 2.02, 13.449], [-10.008, 5.991, 13.45], [1.976, 6.009, 13.448], [-1.96, 2.026, 13.46], [-5.884, 5.879, 15.328], [-6.034, 9.863, 15.326], [-1.879, 5.892, 15.345], [-2.103, 9.877, 15.327], [-9.891, 5.864, 15.307], [2.042, 5.886, 15.334], [-2.087, 1.914, 15.317], [-8.049, 6.03, 15.412], [-7.967, 10.007, 15.428], [-4.067, 6.028, 15.423], [-3.955, 9.993, 15.418], [0.044, 2.086, 15.63], [-0.032, 6.031, 15.436], [-3.916, 2.051, 15.419], [-5.989, 4.065, 15.458], [-6.002, 8.064, 15.45], [-1.986, 4.089, 15.471], [-1.993, 8.07, 15.451], [-9.96, 4.053, 15.431], [1.992, 4.103, 15.448], [2.006, 8.074, 15.444], [-5.416, 10.284, 18.333], [-3.308, 14.258, 18.225], [-8.104, 14.265, 18.003], [-12.793, 14.273, 18.264], [-6.07, 18.267, 18.35], [-10.726, 18.315, 18.309], [-3.166, 11.654, 19.851], [-1.148, 15.625, 19.894], [-5.781, 15.542, 19.698], [-10.545, 15.666, 19.773], [-7.768, 11.68, 19.766], [-8.453, 19.609, 19.867], [-2.731, 8.889, 22.194], [-0.74, 12.871, 22.194], [-5.386, 12.871, 22.194], [-10.032, 12.871, 22.194], [-3.395, 16.853, 22.194], [-8.041, 16.853, 22.194], [-5.165, 10.216, 23.807], [-3.174, 14.198, 23.807], [-7.82, 14.198, 23.807], [-12.466, 14.198, 23.807], [-5.829, 18.181, 23.807], [-10.475, 18.181, 23.807], [-2.952, 11.544, 26.205], [-0.961, 15.526, 26.205], [-5.607, 15.526, 26.205], [-10.254, 15.526, 26.205], [-7.598, 11.544, 26.205], [-8.262, 19.508, 26.205], [-2.731, 8.889, 27.818], [-0.74, 12.871, 27.818], [-5.386, 12.871, 27.818], [-10.032, 12.871, 27.818], [-3.395, 16.853, 27.818], [-8.041, 16.853, 27.818]]}, "run_times": ["search of a film's placings with PET-MAD (141 atoms): 165 s on 16 vCPUs (AMD EPYC).", "r²SCAN+rVV10 relaxation of a slab, 5 runs (36 to 141 atoms): 41 to 943 s each on 16 vCPUs (AMD EPYC, Intel Xeon).", "r²SCAN+rVV10 levels of a slab (141 atoms): 108 s on 16 vCPUs (Intel Xeon)."]}